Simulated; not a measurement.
{"formula": "SrNiO3", "space_group": "Pm-3m", "property": "Bader charges", "method": {"name": "r²SCAN+U (U = 2.4 eV on Ni), with Bader's analysis of the density", "program": "our DFT code", "known_error": "In our tests on over 100 crystals, our DFT code's and VASP's mean charges of an element differed by 0.01 e in the median, and by about 0.3 e at most, in perchlorates, where our DFT code's match a calculation with all the electrons."}, "notes": ["A Bader charge is not an oxidation state: in a salt it's usually smaller, and in an alloy it also counts how the atoms share the space.", "Our own script averages the atoms' charges, and gives any maximum of the density on a bond between two like atoms of a non-metal or metalloid to those atoms.", "Electrons between the atoms, as in an electride, count as an atom's unless the density has a maximum there.", "The remaining notes are on the crystal's structure and ground state.", "r²SCAN+U can choose the wrong magnetic order, or give one to a crystal that really has none."], "caution": "The crystal's structure or ground state is in some doubt; see the notes after the results.", "values": {"mean_charges_e": {"Sr": 1.63, "Ni": 1.51, "O": -1.05}, "mean_basin_volumes_Å3": {"Sr": 15.0, "Ni": 7.0, "O": 11.4}}, "structure": {"cell": {"a": 3.832}, "sites": [["Sr", "1a", 0, 0, 0], ["Ni", "1b", 0.5, 0.5, 0.5], ["O", "3c", 0, 0.5, 0.5]], "relaxed_in": "r²SCAN+U (U = 2.4 eV on Ni)", "starting_structure": "a calculated one from the Materials Project"}, "ground_state": {"method": "r²SCAN+U", "program": "our DFT code", "energy_above_hull_meV_per_atom": 147, "magnetic_order": "ferrimagnetic"}, "notes_on_the_results": {"notes": ["The remaining notes are on the crystal's structure and ground state.", "The crystal lies 147 meV per atom above another structure of this formula, one from our own calculations in space group Pnma.", "The crystal comes out as a metal with its U, which suits insulators: a U favours moments, and an order of charges or orbitals that would open a gap can be missed."]}, "run_times": {"this_property": ["Our DFT code, r²SCAN+U single point with Bader charges (5 atoms, 1,458 k-points, spin-polarised): 19 s on 4 vCPUs (AMD EPYC)."]}}